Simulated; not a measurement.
{"formula": "SrCaP2", "space_group": "P-62m", "property": "relaxed structure and formation energy", "method": {"name": "r²SCAN+rVV10", "program": "dft", "known_error": "On compounds with a large volume per atom in our tests, it missed measured formation enthalpies by 0.06 eV per atom and volumes by 1.7% on average. Its competing phases and elements may have used any of our builds. Put on one zero, their energies agreed within 0.13 meV per atom in nine of ten, but about one magnetic run in fifty ended in another state."}, "notes": ["A learned potential took the relaxation's first steps, and DFT finished it. No distortion of lower symmetry was looked for, except any that an order of spins or orbitals brings, so the crystal may be unstable against one.", "The hull is built from a list of measured and predicted phases of these elements, in the same method. Most of those were relaxed by a learned potential and then loosely by DFT, which in a few left the potential's cell as it was.", "A label such as P1 counts that element's sites, in the structure's order.", "The formation energy is relative to fcc Sr (ferromagnetic in r²SCAN+rVV10, unlike the real metal; the moments lower that metal by about 8 meV per Sr atom), fcc Ca and black P (measured enthalpies usually start from red P or else from white P, which lies higher).", "Our list of phases has no other structure of this formula, so none was compared."], "caution": "Some of these results are doubtful; see the notes after them.", "values": {"formation_energy_eV_per_atom": -1.277, "energy_above_hull_meV_per_atom": 0, "cohesive_energy_eV_per_atom": 4.09, "band_gap_eV": 0.71, "gap_is_direct": false, "least_direct_gap_eV": 1.4, "density_g_per_cm3": 3.03, "volume_Å3_per_atom": 25.97, "magnetic_order": "none", "dimensions_of_bonding": 3, "is_polar": false, "nearest_neighbours_Å": {"P–P": 2.26, "Ca–P": 2.93, "Sr–P": 3.04}, "neighbours": {"Sr": "6 P (2 at 3.04 and 4 at 3.10 Å)", "Ca": "6 P (4 at 2.93 and 2 at 3.00 Å)", "P1": "1 P at 2.30 Å, 3 Ca at 3.00 Å and 3 Sr at 3.04 Å", "P2": "1 P at 2.26 Å, 3 Ca at 2.93 Å and 3 Sr at 3.10 Å"}, "shortest_distances_of_other_pairs_Å": {"Sr–Ca": 3.93}, "lowest_mixture_of_other_formulas": [{"formula": "CaP", "space_group": "P-62m", "share_of_atoms": 0.5, "formation_energy_eV_per_atom": -1.288, "structure_is_from": "the Materials Project"}, {"formula": "SrP", "space_group": "P-62m", "share_of_atoms": 0.5, "formation_energy_eV_per_atom": -1.258, "structure_is_from": "the Materials Project"}], "energy_above_that_mixture_meV_per_atom": -4}, "structure": {"cell": {"a": 7.794, "c": 5.924}, "sites": [["Sr", "3f", 0.3618, 0, 0], ["Ca", "3g", 0.6927, 0, 0.5], ["P", "2e", 0, 0, 0.194], ["P", "4h", "1/3", "2/3", 0.3093]], "relaxed_in": "r²SCAN+rVV10", "before_relaxation": {"source": "a calculated one, made by putting other elements into a structure from the Materials Project or the Crystallography Open Database and relaxing it with the learned potential PET-OMat", "space_group": "P-62m", "cell": {"a": 7.848, "c": 5.931}, "sites": [["Sr", "3f", 0.3602, 0, 0], ["Ca", "3g", 0.691, 0, 0.5], ["P", "2e", 0, 0, 0.1944], ["P", "4h", "1/3", "2/3", 0.3084]]}}, "notes_on_the_results": {"notes": ["Through its 6 P, Sr shares edges with 6 Sr and 6 Ca, and corners with 6 Ca. Through its 6 P, Ca shares edges with 6 Sr and 6 Ca, and corners with 6 Sr.", "The relaxed crystal is itself among the listed phases, one from OQMD.", "No moments survive from a start with parallel spins.", "The band gap is indirect, from Γ to A. The least direct gap lies at a point near k = (0.29, 0, 0). Here k is in the reciprocal axes of the conventional cell.", "At its size, the gap in r²SCAN+rVV10 is typically 20 to 40% too narrow, by our tests, and can be under half the real one."]}, "run_times": {"relaxation_and_ground_state": ["The learned potential PET-MAD, first guess at the structure, which DFT may not use (12 atoms): 14 s on 4 vCPUs (AMD EPYC).", "r²SCAN+rVV10 single point, 2 runs (12 atoms): 15 s (175 k-points) and 19 s (36 k-points, spin-polarised) on 4 vCPUs.", "r²SCAN+rVV10 relaxation (12 atoms, 80 k-points, 5 steps): 8 s on 16 vCPUs (AMD EPYC).", "r²SCAN+rVV10 single point with band energies (12 atoms, 96 k-points, bands at 65 k-points): 16 s on 16 vCPUs (AMD EPYC).", "r²SCAN+rVV10 single point with band energies, 2 runs (12 atoms, 96 k-points): 15 s (bands at 6 k-points) and 20 s (bands at 22 k-points) on 4 vCPUs.", "Together these used 12 vCPU-minutes."]}}